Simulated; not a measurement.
{"material": "amorphous Si₉₄Zr₆ oxynitride with 28% N", "nominal_atomic_percent": {"N": 17.83, "O": 45.86, "Si": 34.13, "Zr": 2.18}, "how_its_cells_were_made": "The learned potential PET-MAD-S 1.6 cooled 6 melts of about 101 atoms (starting temperature 3700 to 4300 K) at 82 to 95 K/ps, with its pressure corrected to DFT's, to 45% of their starting temperature, and then to 300 K in a few ps. VASP, in r²SCAN+rVV10 without spin, then relaxed each glass's atoms and volume at 0 K. Springs kept the hot anions from pairing. So fast a quench leaves more disorder than a real glass has, and the composition may really crystallise or unmix.", "cell": "Number 4 of 6. One cell's values scatter about the glass's.", "atoms_in_the_cell": {"N": 18, "O": 47, "Si": 34, "Zr": 3}, "structure": {"method": "A learned potential's quench, last relaxed in r²SCAN+rVV10 by our DFT code.", "cubic_cell_side_angstrom": 11.038, "positions_angstrom": {"N": [[2.46, 6.6, 4.28], [3.7, 4.04, 4.91], [8.2, 4.08, 6.99], [4.0, 9.98, 1.68], [1.99, 0.17, 1.05], [11.01, 4.04, 4.16], [7.86, 1.66, 4.73], [6.44, 2.06, 8.51], [6.1, 8.64, 6.54], [6.1, 2.21, 3.04], [8.23, 4.48, 4.04], [10.32, 0.87, 0.75], [4.69, 8.37, 4.09], [3.7, 7.16, 1.74], [4.72, 10.72, 7.54], [2.0, 10.58, 7.74], [4.71, 6.31, 6.05], [0.46, 1.75, 2.69]], "O": [[10.1, 5.54, 2.11], [9.15, 10.5, 5.31], [10.55, 1.6, 5.34], [0.76, 7.78, 8.94], [6.28, 4.08, 5.21], [1.74, 5.32, 1.98], [5.75, 8.86, 9.23], [8.62, 1.0, 9.82], [1.21, 2.35, 7.46], [2.88, 8.31, 6.3], [5.81, 10.74, 4.88], [10.15, 8.19, 4.41], [3.47, 1.47, 3.17], [4.07, 1.74, 0.6], [1.87, 2.47, 4.88], [10.02, 9.75, 10.07], [0.06, 10.06, 2.72], [9.08, 8.56, 2.1], [7.8, 4.29, 9.33], [4.22, 4.66, 0.17], [0.43, 6.28, 10.97], [1.41, 4.88, 7.03], [8.02, 7.75, 10.01], [9.47, 6.2, 8.26], [6.33, 6.57, 8.33], [4.41, 1.74, 5.68], [3.53, 9.98, 10.02], [0.2, 0.91, 9.33], [2.96, 6.66, 10.17], [10.54, 3.91, 8.69], [7.39, 10.51, 8.08], [1.71, 8.62, 0.23], [9.24, 3.1, 2.2], [9.69, 8.69, 7.06], [7.38, 6.44, 5.88], [0.18, 3.65, 0.64], [2.95, 1.29, 9.09], [5.37, 4.21, 7.51], [0.64, 9.76, 5.62], [7.42, 8.68, 4.16], [6.28, 8.46, 1.88], [7.41, 10.71, 2.65], [5.57, 6.83, 10.84], [3.13, 10.61, 5.3], [0.8, 7.65, 2.46], [2.2, 3.79, 9.38], [8.88, 1.31, 7.28]], "Si": [[6.05, 9.69, 7.9], [10.01, 0.29, 10.23], [6.86, 3.6, 8.1], [9.11, 4.68, 8.37], [3.66, 7.4, 5.16], [7.12, 3.09, 4.03], [10.13, 9.25, 5.65], [1.05, 3.81, 8.21], [4.11, 6.29, 0.24], [7.76, 1.03, 8.45], [3.44, 10.79, 8.65], [2.76, 9.81, 0.43], [0.34, 5.2, 1.13], [2.1, 9.74, 6.25], [4.86, 4.6, 5.97], [3.5, 0.7, 1.74], [9.09, 1.03, 5.71], [7.77, 4.91, 5.61], [4.69, 8.52, 2.33], [7.62, 9.07, 2.59], [6.85, 0.83, 3.62], [10.49, 2.41, 1.44], [2.2, 6.77, 2.61], [4.5, 0.17, 5.91], [6.05, 9.03, 4.9], [3.47, 2.4, 4.51], [6.5, 7.48, 9.7], [6.12, 6.96, 6.79], [10.55, 8.55, 2.88], [0.49, 0.28, 1.83], [0.37, 2.37, 4.24], [1.4, 1.03, 8.33], [1.49, 7.33, 10.27], [9.66, 4.38, 3.17]], "Zr": [[9.77, 8.07, 8.92], [1.71, 4.8, 5.09], [3.89, 3.02, 10.16]]}}, "density": {"method": "The volume that VASP's r²SCAN+rVV10 gave after the learned potential's quench.", "known_error": "It was 4% from the measured density (root mean square) in 45 oxide glasses and dense films.", "g_per_cm3": 2.76}, "thermal_conductivity": {"method": "Calculated by the harmonic theory of Allen and Feldman, in r²SCAN+rVV10 without spin, by our plane-wave PAW DFT code. That relaxed the cell's atoms again at its volume, to 0.003 eV/Å, and found its force constants by perturbation theory, at 500 eV and Γ. They were interpolated to 4×4×4 wavevectors, with the long-ranged forces of the Born charges. A mode's diffusivity sums its couplings to the others by the heat flux, and we gave that sum's delta function a Gaussian's standard deviation of 1.5 meV, which is four spacings of the lower half of the modes. The modes have Bose–Einstein statistics, and the structure is frozen at every temperature. Anharmonicity, the long free paths of sound waves, any electrons' heat and a film's interfaces are left out.", "known_error": "It usually reads low, and it failed its check on films. For about 55 bulk oxide glasses at room temperature, it gave a median 0.8 of the measured value, and 0.65 to 1.1 for eight in ten. About a quarter of those were measured as diffusivities, which we multiplied by our own heat capacities. For 19 oxide and nitride films the median was 0.8 too, but that range was 0.5 to 1.6, and it predicted the changes between one laboratory's films no better than assuming none. In–Zn and In–Ga–Zn oxides read 0.45 to 0.75, and no oxide of Hf or Zr could be checked. Other temperatures are nearly unchecked, and the cold values can be much lower still, as Si₃N₄'s was at 100 K.", "at_300_k_w_per_m_k": 0.851, "along_x_y_and_z_at_300_k_w_per_m_k": [0.892, 0.952, 0.708], "by_temperature_w_per_m_k": {"100 K": 0.388, "150 K": 0.558, "200 K": 0.683, "250 K": 0.778, "300 K": 0.851, "400 K": 0.953, "500 K": 1.02, "600 K": 1.06}}, "dielectric_response": {"method": "Perturbation theory in r²SCAN+rVV10 by our DFT code, on a shifted 2×2×2 mesh, with the ions' part from the harmonic modes at Γ. One soft mode can dominate that part in a cell.", "known_error": "These weren't themselves checked against measurements. In 356 oxide cells both constants were a median 2% above those of a method in VASP, whose static constant erred by about 25% against measured oxides. That one was 1.6 to 1.8 times too high for five of nine films with much La or Zr, and only 0.4 to 0.6 of the four highest measured constants, those of Nb₂O₅, SrTa₂O₆, LaLuO₃ and a bismuth borate.", "electronic_dielectric_constant": 2.84, "static_dielectric_constant": 6.0, "mean_born_charges_e": {"N": -2.08, "O": -1.82, "Si": 3.23, "Zr": 4.46}}, "run_times": ["r²SCAN+rVV10 relaxation, perturbation theory with a field and Allen–Feldman sums in our DFT code (102 atoms): 412 s on 16 vCPUs (AMD EPYC)."]}